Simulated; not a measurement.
{"material": "A free film of anatase (I4₁/amd) TiO2 with (100) faces, 8 layers of cations thick, at its crystal's own lattice, bare", "series": ["A free film of TiO2, about 1.5 nm thick, at its crystal's own lattice, bare. What changes is the phase and its face.", "A free film of anatase (I4₁/amd) TiO2 with (100) faces, at its crystal's own lattice, bare. What changes is the thickness.", "A free film of anatase (I4₁/amd) TiO2 with (100) faces, 8 layers of cations thick, bare. What changes is the strain."], "method": "Plane-wave PAW DFT in VASP 6.6.1, with static nuclei and a 600 eV cutoff, on a neutral periodic film of Ti16O32 with 14 Å of vacuum and a dipole correction. It was cut from the crystal's r²SCAN+rVV10 structure (indexed on a cell of 3.775, 3.775 and 9.530 Å at 90.0°, 90.0° and 90.0°), with a face of 3.775 × 9.530 Å at 90.0°. Energies are on a 3×1 k-mesh that is shifted off Γ. Levels are on a 4×2 one with Γ, which can miss a band's edge, and so are HSE06's energies, as differences from r²SCAN+rVV10's. One-shot HSE06 is HSE06's energy and levels on r²SCAN+rVV10's orbitals, without self-consistency. There is no vibrational energy, substrate or electrode. The learned potential PET-MAD, with an electrostatic term of ours, relaxed 184 arrangements of a face on 1 cut between the layers of cations, with the inside held, and then 10 whole films. With its steps, r²SCAN+rVV10 relaxed 1 structure. No larger cell was searched, and no other phase unless the film fell into it. Every atom was free, with no symmetry. The other functionals' values are single points on that structure and on its crystal's. By our own marks, a film keeps its phase if at most a twentieth of its middle layers' bonds break, as few are new, and as vectors they lie within 0.35 Å of the crystal's on average. A bond that moves by over 1.2 Å counts as broken.", "known_errors": ["r²SCAN+rVV10's bare surface energies, as means over Wulff shapes, against 17 measured on oxides, nearly all by calorimetry on powders: 28% off on average (our mark is 25%), and 7 are too large in size; the changes between them are 79% off (mark 50%), and 37 of 49 go the right way. This missed our marks. The measurements disagree too: monoclinic ZrO2 has 3.45 J/m² by its heat of solution (Radha et al., 2009), and 1.93 by that of adsorbing water (Drazin and Castro, 2015).", "r²SCAN+rVV10's shifts of the outer atoms, against 18 from diffraction on TiO2, Al2O3, MgO and ZnO: 64% off on average (our mark is 40%), and 12 are too large in size; 16 of 18 have the right sign. This missed our marks.", "The crystals' ionisation energies in HSE06, one-shot or self-consistent, against 9 from photoemission on oxides and GaN: 7% off on average (our mark is 10%), and 3 are too large in size; the changes between them are 71% off (mark 50%), and 24 of 27 go the right way. This missed our marks.", "A search with twice the effort, from another seed, found a lower form, by over 0.02 J/m², in 0 of 40 bare films that keep their phase. The largest gain was 0.00 J/m², or 0% of their mean surface energy.", "The records give the forms so found, but a film with no such start may have missed as much.", "In PBEsol, Quantum ESPRESSO's energies for each area differ from VASP's by 1.1% on average, in 82 of our bare films.", "On average over the 83 of our bare TiO2 films that had both, one-shot HSE06 differs from self-consistent HSE06 by 1.2% in the energy for each area, -0.04 eV (-0.4%) in the ionisation energy and +0.40 eV (+10.1%) in the gap.", "All these functionals put the anatase, brookite and α-PbO₂-type crystals under rutile, but calorimetry has the first two 27 and 7 meV per cation over it (Ranade et al., 2002), so comparisons of TiO2's phases are biased against rutile."], "thickness_at_the_crystal's_density_nm": 1.51, "r²SCAN+rVV10_phase": "Of the 60 bonds that its middle has as cut, it has broken 0, and it has made 0 new. As vectors they lie 0.08 Å from the crystal's. The coordination there is 5.9. So it keeps its phase.", "energies": {"about": "The film's energy over that of its crystal, for the area of its two faces, so it's their mean.", "surface_energy_J_per_m2": {"r²SCAN+rVV10": 0.969, "r²SCAN": 0.783, "PBEsol": 0.693, "LDA": 0.907, "one-shot HSE06": 0.688, "spread_as_percent_of_the_main_value": 29}, "the_compound's_usual_phase": "rutile (P4₂/mnm)", "the_film's_energy_over_that_phase's_crystal_meV_per_cation": {"r²SCAN+rVV10": 267.6, "r²SCAN": 177.3, "PBEsol": 130.9, "LDA": 218.6, "one-shot HSE06": 102.6}, "its_own_crystal's_part_of_that_meV_per_cation": {"r²SCAN+rVV10": -4.3, "r²SCAN": -42.5, "PBEsol": -63.4, "LDA": -35.8, "one-shot HSE06": -90.5}}, "r²SCAN+rVV10_stress": {"about": "The film's stress beyond its crystal's, as the mean of its two faces. It's positive where a face would shrink, and x is along the cell's first axis.", "surface_stress_N_per_m": {"xx": 2.41, "yy": 1.1, "xy": 0.0}}, "levels_eV": {"the_top's_vacuum_over_the_bottom's": {"r²SCAN+rVV10": 0.0, "r²SCAN": 0.0, "PBEsol": 0.0, "LDA": 0.0}, "about_the_edges": "Against the vacuum beside each face. The film's own edges are its last filled and first empty levels, wherever in the film they lie. The crystal's edges are those of the bulk, placed by the mean potential at the middle layers' cations, so they leave out surface states and confinement.", "the_film's_own_edges": {"r²SCAN+rVV10": {"top": {"ionisation_energy": 7.37, "electron_affinity": 4.75}, "bottom": {"ionisation_energy": 7.38, "electron_affinity": 4.76}, "gap": 2.62}, "one-shot HSE06": {"top": {"ionisation_energy": 8.07, "electron_affinity": 3.93}, "bottom": {"ionisation_energy": 8.07, "electron_affinity": 3.94}, "gap": 4.14}}, "the_crystal's_edges": {"r²SCAN+rVV10": {"top": {"ionisation_energy": 7.41, "electron_affinity": 4.86}, "bottom": {"ionisation_energy": 7.41, "electron_affinity": 4.86}, "gap": 2.55}, "one-shot HSE06": {"top": {"ionisation_energy": 8.1, "electron_affinity": 4.04}, "bottom": {"ionisation_energy": 8.1, "electron_affinity": 4.05}, "gap": 4.06}}}, "r²SCAN+rVV10_structure": {"about": "Coordinations are Hoppe's effective ones, with their weighted bond lengths. An anion's charge is Bader's, with its hydrogens'. A face's anions are those down to 1.2 Å under its outer layer of cations.", "space_group_within_0.05_A": "Pmna", "its_cut_leaves_two_like_faces": true, "the_crystal": {"coordination": 6.0, "bond_A": 1.945, "bader_charge_e": 2.36, "anions": ["4 O on 3 cations at 1.95 Å, -1.18 e"]}, "layers_of_cations_from_the_top": {"coordination": [4.5, 5.7, 5.9, 5.9, 5.9, 5.9, 5.7, 4.5], "bond_A": [1.881, 1.95, 1.937, 1.947, 1.947, 1.937, 1.95, 1.881], "bader_charge_e": [2.28, 2.33, 2.36, 2.36, 2.36, 2.36, 2.33, 2.28]}, "spacings_between_them_A": [1.613, 2.115, 1.727, 2.038, 1.727, 2.115, 1.613], "their_changes_from_the_crystal's_percent": [-14.5, 12.0, -8.5, 8.0, -8.5, 12.0, -14.5], "each_face's_anions_and_any_foreign_ones_inside": {"top": ["2 O on 2 cations at 1.83 Å, -1.03 e", "2 O on 3 cations at 2.00 Å, -1.25 e"], "bottom": ["2 O on 2 cations at 1.83 Å, -1.03 e", "2 O on 3 cations at 2.00 Å, -1.25 e"]}, "cell_A": [[3.775, 0.0, 0.0], [0.0, 9.53, 0.0], [0.0, 0.0, 27.6]], "fractional_positions": {"O": "0.5003 0.7115 0.7467; 0.0004 0.5387 0.7467; 0.0003 0.9433 0.7400; 0.5002 0.3069 0.7399; 0.5002 0.0428 0.6734; 0.0002 0.2074 0.6733; 0.0003 0.7809 0.6705; 0.5003 0.4694 0.6705; 0.0002 0.9543 0.6038; 0.5002 0.2960 0.6038; 0.5002 0.7089 0.6011; 0.0002 0.5414 0.6011; 0.5001 0.0424 0.5356; 0.0001 0.2079 0.5355; 0.0002 0.7916 0.5333; 0.5001 0.4587 0.5332; 0.0001 0.9587 0.4668; 0.5001 0.2916 0.4667; 0.5001 0.7079 0.4645; 0.0001 0.5423 0.4644; 0.5001 0.0413 0.3989; 0.0000 0.2088 0.3989; 0.0000 0.7959 0.3962; 0.5001 0.4543 0.3962; 0.0000 0.9692 0.3295; 0.4999 0.2808 0.3295; 0.5000 0.7073 0.3267; 0.0000 0.5427 0.3266; 0.9999 0.8067 0.2601; 0.4999 0.4432 0.2600; 0.4999 0.0385 0.2533; 0.9999 0.2114 0.2533", "Ti": "0.0003 0.7535 0.7346; 0.5004 0.4968 0.7345; 0.0003 0.9995 0.6761; 0.5002 0.2507 0.6761; 0.0002 0.7495 0.5995; 0.5003 0.5008 0.5995; 0.0002 0.0001 0.5369; 0.5001 0.2502 0.5369; 0.0001 0.7502 0.4631; 0.5001 0.5000 0.4631; 0.0001 0.0008 0.4005; 0.5000 0.2494 0.4005; 0.9999 0.7505 0.3239; 0.5000 0.4994 0.3239; 0.0000 0.9966 0.2655; 0.4999 0.2533 0.2654"}}, "run_times": ["a crystal's r²SCAN+rVV10 relaxation in VASP, with steps from PET-MAD, 2 runs (6 atoms): 218 to 370 s each on 8 vCPUs (AMD EPYC, Intel Xeon).", "a search of the faces with the learned potential PET-MAD, 2 runs (48 atoms): 170 to 353 s each on 16 vCPUs (Intel Xeon).", "a film's r²SCAN+rVV10 relaxation in VASP, with steps from PET-MAD (48 atoms): 878 s on 16 vCPUs (AMD EPYC).", "a film's single points in VASP, in r²SCAN+rVV10, r²SCAN, PBEsol and the LDA, with Bader's charges by critic2 (48 atoms): 1,056 s on 16 vCPUs (AMD EPYC).", "a film's one-shot HSE06 single point in VASP, after one in r²SCAN+rVV10 (48 atoms): 1,343 s on 16 vCPUs (Intel Xeon).", "a crystal's single points in VASP, in r²SCAN+rVV10, r²SCAN, PBEsol and the LDA, with Bader's charges by critic2, 3 runs (6 atoms): 139 to 302 s each on 8 vCPUs (AMD EPYC).", "a crystal's one-shot HSE06 single point in VASP, after one in r²SCAN+rVV10, 3 runs (6 atoms): 133 to 351 s each on 8 vCPUs (AMD EPYC)."]}